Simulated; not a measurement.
{"formula": "GaAlSb2", "space_group": "P-4m2", "property": "a dopant's or impurity's charge states, levels and formation energy", "of": {"defect": "Fe on Ga's site"}, "series": ["Guests on Ga's site in GaAlSb2 (P-4m2)", "Fe on Ga's site in different crystals"], "results": {"r²SCAN+rVV10": {"method": {"name": "r²SCAN+rVV10 supercell at one k-point, searched from several starting structures in PBEsol, corrected for its size, and set against HSE06's band edges, with the energies of the states that are stable or nearly so from a larger supercell of 96 atoms at four k-points", "program": "VASP 6.6.1 for the supercells and the alignment of the band edges, and our DFT code for the host's permittivities, gap in HSE06 and competing phases, with our own scripts for the search, the relaxations and the size correction", "known_error": "As it's run here, against 45 measured levels of 3d metals on a site (19 in Si or Ge), this method was 0.21 eV off on average, or 17% of the gap (101% at worst), and mostly too high, where guessing mid-gap is 24% off. Any that it didn't find in the gap (8) count as at its edge. That missed our pass mark, since it often mistook the change from one guest to another. As it's run here, 30 levels of 3d metals were 0.19 eV from measured ones on average, or 22% of their mean depth, and mostly too high. Any that it didn't find in the gap (1) count as at its edge. The tests of the method as it's run here weren't blind: the calculation, and our rules for which values count, were refined after results on those cases had been seen, though nothing was fitted to them. With earlier builds and no larger supercell, a blind test passed our mark on 28 levels of Ti to Cu, nearly all in tetrahedral semiconductors, whose depths were 0.18 eV from measured ones on average (21% of the mean depth), though both in gaps of over 3.5 eV were 0.8 eV too high. Formation energies were checked only for 8 interstitial 3d metals in Si, and were 0.43 eV (16%) from measured ones on average, and mostly too low.", "formation_energies": "They are VASP's, all raised by 0.01 eV, which is our DFT code's difference from it on single points at a charge of −1, each with its own elements. That is because VASP's PAW files here are lighter."}, "values": {"host_band_gap_in_HSE06_eV": 1.09, "stable_charges": [0, -1], "transition_levels": [{"charges": "0/-1", "above_valence_band_eV": 0.52, "below_conduction_band_eV": 0.57}], "formation_energy_with_fermi_level_at_valence_band_top_eV": {"+1": 2.09, "0": 1.43, "-1": 1.95, "-2": 3.25}, "formation_energy_with_fermi_level_in_mid_gap_eV": 1.4, "growth_for_these_energies": {"favours_the_defect": "most", "chemical_potentials_from_elements_at_0_K_eV": {"Fe": -0.1, "Ga": -0.41}, "in_equilibrium_with": ["elemental Sb", "solid GaSb from the Materials Project", "solid Fe₂Al from Alexandria", "solid AlSb from the Materials Project"]}, "unpaired_electrons": {"0": 5, "-1": 4}, "capture_of_a_carrier": {"check_of_the_relaxation_energy": {"method": "r²SCAN+rVV10 in VASP, on its own structures, corrected for each cell's size", "in_the_first_supercell_at_one_k_point_eV": 0.06, "in_96_atoms_with_four_k_points_eV": 0.05}, "charge_before": 0, "captures": "electron", "zero_phonon_line_eV": 0.57, "relaxation_energy_eV": 0.06, "mean_phonon_energy_meV": null, "huang_rhys_factor": null, "classical_barrier_to_nonradiative_capture_eV": null, "emission_peak_if_radiative_eV": 0.51, "emission_width_at_300_K_eV": 0.13}}, "bader_charges": {"method": "Bader's partition of r²SCAN+rVV10's density in our DFT code, on VASP's structures and spins, in units of e. They are usually much smaller than formal charges.", "by_the_cell's_charge": {"0": {"guest": 0.57, "atom_that_it_replaces": 0.4, "nearest_neighbours": [{"element": "Sb", "count": 4, "mean_charge": -1.17, "in_the_perfect_crystal": -1.12}]}, "−1": {"guest": 0.51, "atom_that_it_replaces": 0.4, "nearest_neighbours": [{"element": "Sb", "count": 4, "mean_charge": -1.22, "in_the_perfect_crystal": -1.12}]}}}, "second_code": {"method": "Our DFT code repeated the stable states in r²SCAN+rVV10 as single points on VASP's structures and spins, with its own PAW files and its own energies of the elements. It then searched each for a lower electronic state, with the spin free and the atoms held. The structures, the band edges, any change in a larger supercell and any hydrogen-like estimate are taken from the first calculation, so those aren't checked.", "levels_above_valence_band": {"(0/−1)": {"VASP_eV": 0.52, "dft_eV": 0.51, "difference_as_percent_of_the_gap": -0.8}}, "formation_energy_from_the_elements_in_mid_gap": {"VASP_eV": 1.71, "dft_eV": 1.72, "difference_as_percent": 0.5}, "search_by_charge": {"0": "It found no state more than 0.05 eV lower.", "−1": "It found no state more than 0.05 eV lower."}}}, "HSE06": {"method": {"name": "HSE06 supercell at one k-point, with the atoms relaxed from where r²SCAN+rVV10 left them after a search in PBEsol, and corrected for its size, with r²SCAN+rVV10's changes of energy in a larger supercell of 96 atoms at four k-points", "program": "Our DFT code, after the semilocal runs in VASP 6.6.1, with our own scripts for the search, the relaxations and the size correction", "known_error": "As it's run here, against 45 measured levels of 3d metals on a site (19 in Si or Ge), this method was 0.18 eV off on average, or 16% of the gap (101% at worst), where guessing mid-gap is 24% off. Any that it didn't find in the gap (7) count as at its edge. That missed our pass mark, since it often mistook the change from one guest to another. As it's run here, 30 levels of 3d metals were 0.18 eV from measured ones on average, or 21% of their mean depth. Any that it didn't find in the gap (5) count as at its edge. The tests of the method as it's run here weren't blind: the calculation, and our rules for which values count, were refined after results on those cases had been seen, though nothing was fitted to them."}, "values": {"host_band_gap_eV": 1.09, "stable_charges": [0, -1], "transition_levels": [{"charges": "0/-1", "above_valence_band_eV": 0.1, "below_conduction_band_eV": 0.99}]}}, "DD-RSH-CAM": {"method": {"name": "DD-RSH-CAM supercell at one k-point, with the atoms relaxed from where r²SCAN+rVV10 left them after a search in PBEsol, and also from where the other hybrid did, and corrected for its size, with r²SCAN+rVV10's changes of energy in a larger supercell of 96 atoms at four k-points", "program": "Our DFT code, after the semilocal runs in VASP 6.6.1, with our own scripts for the search, the relaxations and the size correction", "known_error": "As it's run here, against 42 measured levels of 3d metals on a site (19 in Si or Ge), this method was 0.23 eV off on average, or 19% of the gap (89% at worst), where guessing mid-gap is 24% off. Any that it didn't find in the gap (7) count as at its edge. That missed our pass mark, since it often mistook the change from one guest to another. It gave no value for 3 more. As it's run here, 27 levels of 3d metals were 0.44 eV from measured ones on average, or 51% of their mean depth. We count that as a miss. Any that it didn't find in the gap (7) count as at its edge. It gave no value for 3 more, which may be the harder ones. The tests of the method as it's run here weren't blind: the calculation, and our rules for which values count, were refined after results on those cases had been seen, though nothing was fitted to them."}, "values": {"host_band_gap_eV": 1.16, "stable_charges": [0, -1], "transition_levels": [{"charges": "0/-1", "above_valence_band_eV": 0.18, "below_conduction_band_eV": 0.98, "doubt": "Its hole may be widely spread, which in so small a cell makes it too deep"}]}}}, "agreement": "The functionals r²SCAN+rVV10, HSE06 and DD-RSH-CAM agree that this defect can turn negative (an acceptor level), and that it is stable at a charge of 0 and −1. A level counts here however deep it is, and needn't dope the crystal. The one level that can be compared is (0/−1): r²SCAN+rVV10, HSE06 and DD-RSH-CAM put it 48%, 9% and 16% of the way up their gaps, and differ by 39% of the gap. These results aren't independent: the hybrids start from r²SCAN+rVV10's structures and spins, or from each other's, and try no other charge, and r²SCAN+rVV10 takes HSE06's band edges. At a charge of 0 their spins differ, with a net moment of 5 μB in r²SCAN+rVV10, 5 μB in HSE06 and 3 μB in DD-RSH-CAM.", "formation_energy_from_the_elements_in_mid_gap": {"about": "The guest comes from its element at 0 K, and any atom that it replaces returns to its own, so no compound limits their chemical potentials. The Fermi level is in the middle of HSE06's gap, and each method has its own lowest charge there. The elements have r²SCAN's structures and magnetic orders in each method, but for weak moments and moves worth under 0.05 eV, and any change that r²SCAN found in a larger supercell is added in each. Unless it's noted otherwise, the r²SCAN and rev-vdW-DF2 values are VASP's, shifted by our DFT code's difference from it on single points in r²SCAN. The HSE06 value comes from the same code and supercells as its levels, with no dispersion forces. The rev-vdW-DF2 value comes from single points in VASP on r²SCAN's structures and spins, at each charge within 0.5 eV of the lowest in r²SCAN. HSE06's and rev-vdW-DF2's formation energies haven't been checked against measurements. HSE06's value rests on elemental Fe, and a hybrid is poorly suited to a magnetic metal.", "r²SCAN+rVV10": {"program": "VASP, shifted towards our DFT code", "charge": -1, "energy_eV": 1.72}, "HSE06": {"program": "our DFT code", "charge": -1, "energy_eV": 0.98, "by_charge_with_fermi_level_at_valence_band_top_eV": {"0": 1.42, "−1": 1.52}}, "rev-vdW-DF2": {"program": "VASP, shifted towards our DFT code", "charge": -1, "energy_eV": 1.83}, "agreement": {"on_the_sign": "they agree", "spread_eV": 0.85, "spread_as_percent_of_the_mean_size": 56}}, "explaining_quantities": {"about": "These are for the first supercell, and the charges that came out stable, except those whose energy is only an estimate. Each functional relaxes from the last one's structure, and stops once it's predicted to gain under 8 meV more (16 in r²SCAN, after its first step), so distances may be a few hundredths of an Å off its own minimum, or still the last one's. One k-point can split bonds that should be equal, by as much as 6% for a soft centre in a narrow gap, and so a splitting of that size doesn't show a real distortion. A guest's move off its site may be false too. Orbitals are Kohn–Sham ones at the supercell's one k-point, which misses the band edges, and count from that functional's own valence-band top with no correction for the cell's charge, so they aren't transition levels. The nearest atoms needn't all be bonded.", "host_band_edges_on_r²SCAN+rVV10's_structure_with_the_mean_potentials_aligned": {"r²SCAN+rVV10": {"valence_band_top_eV": 0.0, "conduction_band_bottom_eV": 0.73}, "HSE06": {"valence_band_top_eV": -0.23, "conduction_band_bottom_eV": 0.86}}, "host_static_permittivity_in_r²SCAN_principal_values": [13.6, 13.6, 13.6], "r²SCAN+rVV10": {"moments_and_shares": "within VASP's atomic spheres", "nearest_atoms_of_the_replaced_atom_Å": {"Sb": [2.65, 2.65, 2.65, 2.65]}, "by_charge": {"0": {"nearest_atoms_Å": {"Sb": [2.61, 2.61, 2.61, 2.62]}, "guest_off_its_site_Å": 0.03, "largest_move_of_a_host_atom_Å": 0.07, "the_cell's_moment_μB": 5, "moment_on_the_guest_μB": 3.48, "highest_filled_orbital": {"eV": -0.03, "percent_on_the_guest": 7}, "lowest_empty_orbital": {"eV": 0.51, "percent_on_the_guest": 78}}, "-1": {"nearest_atoms_Å": {"Sb": [2.59, 2.6, 2.6, 2.6]}, "guest_off_its_site_Å": 0.02, "largest_move_of_a_host_atom_Å": 0.07, "the_cell's_moment_μB": 4, "moment_on_the_guest_μB": 3.24, "highest_filled_orbital": {"eV": 0.07, "percent_on_the_guest": 88}, "lowest_empty_orbital": {"eV": 0.92, "percent_on_the_guest": 75}}}}, "HSE06": {"moments_and_shares": "Hirshfeld's and Voronoi's, in our DFT code", "nearest_atoms_of_the_replaced_atom_Å": {"Sb": [2.65, 2.65, 2.66, 2.66]}, "by_charge": {"0": {"nearest_atoms_Å": {"Sb": [2.63, 2.64, 2.65, 2.65]}, "guest_off_its_site_Å": 0.02, "largest_move_of_a_host_atom_Å": 0.04, "the_cell's_moment_μB": 5, "moment_on_the_guest_μB": 3.78, "highest_filled_orbital": {"eV": -0.1, "percent_on_the_guest": 3}, "lowest_empty_orbital": {"eV": 0.71, "percent_on_the_guest": 35}}, "-1": {"nearest_atoms_Å": {"Sb": [2.64, 2.64, 2.65, 2.65]}, "guest_off_its_site_Å": 0.02, "largest_move_of_a_host_atom_Å": 0.04, "the_cell's_moment_μB": 4, "moment_on_the_guest_μB": 3.57, "highest_filled_orbital": {"eV": -0.02, "percent_on_the_guest": 4}, "lowest_empty_orbital": {"eV": 1.75, "percent_on_the_guest": 24}}}}, "DD-RSH-CAM": {"moments_and_shares": "Hirshfeld's and Voronoi's, in our DFT code", "nearest_atoms_of_the_replaced_atom_Å": {"Sb": [2.66, 2.66, 2.66, 2.66]}, "by_charge": {"0": {"nearest_atoms_Å": {"Sb": [2.68, 2.68, 2.7, 2.7]}, "guest_off_its_site_Å": 0.01, "largest_move_of_a_host_atom_Å": 0.06, "the_cell's_moment_μB": 3, "moment_on_the_guest_μB": 3.78, "highest_filled_orbital": {"eV": -0.18, "percent_on_the_guest": 2}, "lowest_empty_orbital": {"eV": 0.3, "percent_on_the_guest": 4}}, "-1": {"nearest_atoms_Å": {"Sb": [2.69, 2.69, 2.69, 2.69]}, "guest_off_its_site_Å": 0.02, "largest_move_of_a_host_atom_Å": 0.04, "the_cell's_moment_μB": 4, "moment_on_the_guest_μB": 3.81, "highest_filled_orbital": {"eV": -0.04, "percent_on_the_guest": 4}, "lowest_empty_orbital": {"eV": 1.87, "percent_on_the_guest": 4}}}}}, "structure": {"host": {"relaxed_in": "r²SCAN+rVV10", "relaxed_by": "our DFT code", "cell": {"a": 4.338, "c": 6.129}, "sites": [["Ga", "1a", 0, 0, 0], ["Al", "1c", 0.5, 0.5, 0.5], ["Sb", "2g", 0, 0.5, 0.2487]], "starting_structure": "an ordered model of a disordered alloy, made by putting other elements into a structure from the Materials Project or the Crystallography Open Database and relaxing it with the learned potential PET-OMat"}, "defect_in_r²SCAN+rVV10": {"supercell_vectors_Å": [[-4.338, -8.677, -6.129], [4.338, -8.677, 6.129], [-8.677, 4.338, 6.129]], "the_16_nearest_atoms_from_the_guest_by_charge_Å": {"0": [["Sb", 2.12, 0.0, -1.52], ["Sb", -2.13, 0.0, -1.51], ["Sb", 0.0, 2.16, 1.47], ["Sb", -0.01, -2.17, 1.47], ["Al", 2.15, -2.18, 3.03], ["Al", 2.16, 2.18, 3.03], ["Al", -2.16, 2.17, 3.03], ["Al", -2.16, -2.18, 3.03], ["Ga", 4.33, -0.01, -0.03], ["Ga", -4.34, 0.0, -0.03], ["Ga", 0.0, 4.34, -0.04], ["Al", 2.17, 2.15, -3.09], ["Al", -2.17, 2.16, -3.09], ["Al", -2.17, -2.15, -3.09], ["Al", 2.17, -2.16, -3.09], ["Ga", 0.01, -4.35, -0.04]], "-1": [["Sb", 0.01, 2.14, 1.47], ["Sb", -0.01, -2.14, 1.47], ["Sb", 2.11, 0.0, -1.51], ["Sb", -2.12, -0.01, -1.5], ["Al", 2.14, -2.19, 3.03], ["Al", -2.15, 2.18, 3.03], ["Al", -2.15, -2.18, 3.04], ["Al", 2.15, 2.19, 3.04], ["Ga", 4.32, 0.0, -0.06], ["Al", -2.18, 2.14, -3.07], ["Ga", -0.01, 4.33, 0.01], ["Al", 2.18, -2.14, -3.07], ["Ga", 0.0, -4.33, 0.01], ["Ga", -4.33, 0.0, -0.06], ["Al", -2.18, -2.14, -3.07], ["Al", 2.18, 2.14, -3.07]]}}}, "notes": {"on all the methods": ["Charges from +1 to −3 were calculated, in a supercell of 48 atoms whose images lie 11.5 Å apart. There, at one mean-value k-point, away from Γ, VASP relaxed 41 defect structures with PBEsol, and then, with r²SCAN+rVV10, the best at each charge that the defect held. A relaxation stops, often at its first step in the second functional, once it is predicted to gain under 4 meV more in the first or 8 meV in the second (16 after its first step), and that gain is counted. One that runs out of steps may have up to 50 meV left. The size correction (after Kumagai and Oba) uses a static permittivity of 13.6. Of the structures in PBEsol, 12 began from random distortions, at charges of 0, −1 and −2. Where PBEsol left other forms near the best there, the lowest few were relaxed in r²SCAN+rVV10 too. That stage found no clearly lower state that is counted.", "Only the nearest neighbours are listed, so longer bonds may be left out.", "Every value leaves out spin–orbit coupling, which in r²SCAN+rVV10 narrows the host's gap by 0.21 eV (28%).", "The host was relaxed with its symmetry kept. On a coarser k-mesh that both codes took, VASP's gap with the supercell's PAW files differs from our DFT code's in HSE06 by +0.032 eV (+2.9%), and in DD-RSH-CAM by +0.132 eV (+11.2%). The conduction-band bottom is set by our DFT code's gap, so depths below it from VASP's cells would change by as much against VASP's own.", "DD-RSH-CAM's share of exact exchange comes from the electronic permittivity in r²SCAN, and wasn't made self-consistent. Fitted to the screening in the random-phase approximation on r²SCAN's bands, its inverse range is 1.15 Å⁻¹.", "The search can still miss a lower structure. In 91 settled defects of a random sample, twelve further random starting structures at each charge that they held lowered the least energy at some Fermi level by over 0.1 eV in 11, in r²SCAN's first supercell. The median of those falls was 0.4 eV (17% of the gap), and the largest 1.9 eV. Counting unstable charges too, 27 of 424 states fell by over 0.1 eV. This record's values include no such further random structures.", "To scale any error here, 0.1 eV is 9.1% of this crystal's gap in HSE06. The tests and other runs of ours that the methods' notes cite mostly used earlier builds of the programs."], "on r²SCAN+rVV10": ["Aligned by the mean electrostatic potential, HSE06's valence-band top lies 0.23 eV below r²SCAN+rVV10's, and its conduction-band bottom 0.13 eV above r²SCAN+rVV10's, whose gap is 0.73 eV with the supercell's settings. Unless it is said below, a deep level stays put while those edges move, so its depth changes by that edge's shift.", "With r²SCAN+rVV10, VASP also relaxed the states that are stable or nearly so in a larger supercell, of 96 atoms whose images lie 15.0 Å apart, and corrected them likewise. That changed their energies by +0.05 eV at 0, +0.02 eV at −1 and −0.02 eV at −2. In that cell they and the perfect crystal were last relaxed with four k-points in place of one, which by itself changed their energies by up to 0.05 eV. The results include those changes, while the structures and the relaxation that follows a capture are the first cell's. Any other charge takes the change of the nearest one that was repeated. Counting from the valence-band top, the first cell alone gave (0/−1) at 0.56 eV.", "At a charge of −1, with four unpaired electrons and 94% of the atoms' spin on one Fe, it has 4 Sb at 2.60 Å, where Ga had 4 Sb at 2.65 Å. At a charge of 0, with five unpaired electrons and 85% of the atoms' spin on one Fe, it has 4 Sb at 2.61 Å, where Ga had 4 Sb at 2.65 Å.", "These energies put the crystal 4 meV per atom above its competing phases of other formulas, which is within the functional's error, so it is taken as level with them, which narrows the chemical potentials' range or fixes them.", "At a charge of 0 the defect can capture an electron from the conduction-band bottom, which frees 0.57 eV. The atoms then move, by 1.1 amu^½ Å in mass-weighted distance, and give 0.06 eV to phonons, so the emission peaks at 0.51 eV. Of that relaxation, 0.02 eV is the correction for the cell's size, mostly for the ions' polarisation beyond it. The motion and its forces are only those within the cell. They relax too little within the cell for the phonons' energy to be told from noise, but by a classical estimate the band is 0.13 eV wide at half its height at 300 K. As it came, that energy is 31 meV, for a Huang–Rhys factor of 2.0, which is only for information. The two states' parabolas cross 1.1 eV up, which is the classical barrier to capture without light. Any error in HSE06's gap passes into these energies. This isn't the light of a transition within Fe's own d or f shells, which wasn't calculated. With so little relaxation the barrier can't be told from noise either. In our tests of an earlier version of this method in GaN, emission peaks were 0.15 to 0.9 eV too low, or 4 to 26% of its gap.", "Where Fe has a partly filled d or f shell, its levels are less sure, since r²SCAN misplaces such a shell.", "At a charge of +1, where it isn't stable, the last carriers may be the band's own, which only so small a cell holds near the defect.", "The chemical potentials rest on energies at 0 K in r²SCAN+rVV10, by our DFT code, of the elements, the host and any competing phases, each relaxed within its symmetry and searched for lower magnetic states in small cells. Those phases were picked from lists of known and predicted crystals by earlier calculations and learned potentials' estimates, so one may have been missed. Unmeasured cells that seem to be only the host with a little of the guest weren't counted.", "The potentials depend on a compound of which our lists have no measured structure. If it isn't really so stable, the defect would usually cost less."], "on HSE06": ["Our DFT code then relaxed the perfect cell and four of the defect's structures in HSE06, on the same lattice but without dispersion forces. The perfect cell's atoms moved by up to 0.01 Å, which gained 0.00 eV, and the defect's structures were given the same moves beforehand. The valence-band top and the gap of 1.09 eV are HSE06's by our DFT code for the crystal's own cell, whose atoms were relaxed likewise, but on a k-mesh and with its symmetry kept. That hardly changed the gap.", "At each structure's end our DFT code searched for a lower electronic state, with the net spin free. The atoms were held in that search, so it can miss a state that is lower only once they have moved. At a charge of +1 it found a state 0.15 eV lower, with a net moment of 4.0 μB, which isn't counted, since a carrier is in a band or a wide orbital there, which gains too much by exchange with itself in so small a cell.", "With r²SCAN+rVV10, VASP also relaxed the states that are stable or nearly so in a larger supercell, of 96 atoms whose images lie 15.0 Å apart, and corrected them likewise. That changed their energies by +0.05 eV at 0, +0.02 eV at −1 and −0.02 eV at −2. In that cell they and the perfect crystal were last relaxed with four k-points in place of one, which by itself changed their energies by up to 0.05 eV. HSE06 wasn't run in that cell, and its energies at those charges are given the same changes. Any other charge takes the change of the nearest one that was repeated.", "As the Fermi level rises through the gap, the defect's charge goes from 0 to −1. (0/−1) lies 0.10 eV above the valence-band top and 0.99 eV below the conduction-band bottom. No positive state was found to be stable in the gap (though the crossing (+1/0) lies only 0.23 eV inside the valence band).", "Counting from the valence-band top, the study from r²SCAN+rVV10's energies, in the same gap, has (0/−1) at 0.52 eV.", "At a charge of −1, with four unpaired electrons and 89% of the atoms' spin on one Fe, it has 4 Sb at 2.65 Å, where Ga had 4 Sb at 2.65 Å. At a charge of 0, with five unpaired electrons and 76% of the atoms' spin on one Fe, it has 4 Sb at 2.64 Å, where Ga had 4 Sb at 2.65 Å.", "The defect's own relaxation in HSE06 gained 0.10 eV at +1, 0.02 eV at 0, 0.05 eV at −1 and 0.03 eV at −2.", "Where Fe has a partly filled d or f shell, its levels are less sure, since its starting structures and spins come from semilocal functionals, and a hybrid too can misplace such a shell."], "on DD-RSH-CAM": ["Our DFT code then relaxed the perfect cell and five of the defect's structures in DD-RSH-CAM, on the same lattice but without dispersion forces. The perfect cell's atoms moved by up to 0.02 Å, which gained 0.02 eV, and the defect's structures were given the same moves beforehand. The valence-band top and the gap of 1.16 eV are DD-RSH-CAM's by our DFT code for the crystal's own cell, whose atoms were relaxed likewise, but on a k-mesh and with its symmetry kept. That narrowed the gap by 0.01 eV. DD-RSH-CAM's share of exact exchange falls from 100% at short range to 8% at long range, which is the inverse of the crystal's electronic permittivity, and is half way between at 0.4 Å.", "A carrier is widely spread in the hybrid. In so small a cell such a hole's exchange with itself and the size correction tend to make its level too deep, and it may really be shallow.", "At each structure's end our DFT code searched for a lower electronic state, with the net spin free. The atoms were held in that search, so it can miss a state that is lower only once they have moved. At a charge of +1 it found a state 0.12 eV lower, with a net moment of 4.0 μB, which isn't counted, since a carrier is in a band or a wide orbital there, which gains too much by exchange with itself in so small a cell. At a charge of 0 the state that counts is that search's, with three unpaired electrons, and lies 0.11 eV below the state with five unpaired electrons from which the search began, which is part of its gain on relaxing.", "At a charge of 0 the defect was also relaxed from the structure and spin that it has in HSE06, which gave no clearly lower state that it holds tightly.", "With r²SCAN+rVV10, VASP also relaxed the states that are stable or nearly so in a larger supercell, of 96 atoms whose images lie 15.0 Å apart, and corrected them likewise. That changed their energies by +0.05 eV at 0, +0.02 eV at −1 and −0.02 eV at −2. In that cell they and the perfect crystal were last relaxed with four k-points in place of one, which by itself changed their energies by up to 0.05 eV. DD-RSH-CAM wasn't run in that cell, and its energies at those charges are given the same changes. Any other charge takes the change of the nearest one that was repeated.", "As the Fermi level rises through the gap, the defect's charge goes from 0 to −1. (0/−1) lies 0.18 eV above the valence-band top and 0.98 eV below the conduction-band bottom. No positive state was found to be stable in the gap (though the crossing (+1/0) lies only 0.28 eV inside the valence band).", "Counting from the valence-band top, the study from r²SCAN+rVV10's energies, in HSE06's gap of 1.1 eV, has (0/−1) at 0.52 eV. That puts (0/−1) 0.57 eV below HSE06's conduction-band bottom.", "At a charge of −1, with four unpaired electrons and 95% of the atoms' spin on one Fe, it has 4 Sb at 2.69 Å, where Ga had 4 Sb at 2.66 Å. At a charge of 0, with three unpaired electrons and 83% of the atoms' spin on one Fe, it has 4 Sb at 2.69 Å, where Ga had 4 Sb at 2.66 Å.", "In DD-RSH-CAM some of the charge is in a band at a charge of −2, so that state is left out.", "The defect's own relaxation in DD-RSH-CAM gained 0.26 eV at +1, 0.21 eV at 0 and 0.13 eV at −1. At a charge of 0 a carrier has a wide orbital, which in so small a cell gains up to 0.14 eV too much by exchange with itself, so it may be bound that much less.", "The following capture's numbers are only for information, and aren't settled, since a carrier has a wide orbital, which so small a cell confines. At a charge of 0 the defect can capture an electron from the conduction-band bottom, which frees 0.98 eV. The atoms then move, by 0.9 amu^½ Å in mass-weighted distance, and give 0.04 eV to phonons, so the emission peaks at 0.94 eV. They relax too little within the cell for the phonons' energy to be told from noise, but by a classical estimate the band is 0.10 eV wide at half its height at 300 K. As it came, that energy is 30 meV, for a Huang–Rhys factor of 1.3, which is only for information. The two states' parabolas cross 5.8 eV up, which is the classical barrier to capture without light. Any error in DD-RSH-CAM's gap passes into these energies.", "Where Fe has a partly filled d or f shell, its levels are less sure, since its starting structures and spins come from semilocal functionals, and a hybrid too can misplace such a shell."]}, "run_times": ["HSE06 single point, with a search for lower states, in our DFT code (48 atoms): 224 s on 8 vCPUs (AMD EPYC).", "HSE06 relaxation, with a search for lower states, in our DFT code, 5 runs (48 atoms): 520 to 1,523 s each on 8 vCPUs (AMD EPYC, Intel Xeon).", "HSE06 band edges of the host in our DFT code, 2 runs (4 atoms): 9 to 11 s each on 16 vCPUs (AMD EPYC).", "HSE06 relaxation of the host's own cell in our DFT code (4 atoms): 20 s on 8 vCPUs (Intel Xeon).", "DD-RSH-CAM single point, with a search for lower states, in our DFT code, 2 runs (48 atoms): 309 to 4,675 s each on 8 vCPUs (AMD EPYC, Intel Xeon).", "DD-RSH-CAM relaxation, with a search for lower states, in our DFT code, 6 runs (48 atoms): 219 to 5,024 s each on 8 vCPUs (AMD EPYC, Intel Xeon).", "DD-RSH-CAM band edges of the host in our DFT code, 2 runs (4 atoms): 13 to 17 s each on 16 vCPUs (AMD EPYC).", "DD-RSH-CAM relaxation of the host's own cell in our DFT code (4 atoms): 11 s on 8 vCPUs (AMD EPYC).", "HSE06 single point of a reference in our DFT code, 2 runs (1 to 4 atoms): 28 to 43 s each on 8 vCPUs (AMD EPYC).", "r²SCAN+rVV10 single point, with a search for lower states, in our DFT code, 3 runs (48 atoms): 147 to 182 s each on 8 vCPUs (AMD EPYC, Intel Xeon).", "r²SCAN+rVV10 single point of a reference in our DFT code, 2 runs (1 to 4 atoms): 4 to 5 s each on 8 vCPUs (AMD EPYC)."]}